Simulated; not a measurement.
{"formula": "Co3Sn2", "space_group": "Pnma", "property": "orbital make-up of the electronic states", "method": {"name": "r²SCAN, with Löwdin's projections of the states", "program": "our DFT code", "known_error": "In our tests on 61 crystals, our DFT code and VASP agreed within 0.05 eV on a centre and 1 point on a share nine times in ten, but another choice of orbitals often changes a share by 10 to 60% of itself, and typically moves a centre by 0.1 eV, or by 0.3 for an early metal's d and 0.7 for a metal's p."}, "notes": ["Our DFT code projects the states on free atoms' orbitals, made orthogonal by Löwdin's method, and our own script averages over energy, so counts and shares are approximate.", "A shell's centre is the mean energy of the middle 80% of its filled states, over all its element's atoms, and its marks are the means around their 10% and 90% points. Its count includes its share of the bonds, so a formally empty shell has one too.", "Energies are from the Fermi level, and states are counted down to −12 eV, or −17 for Sn 5s and Sn 5p. A shell may have gaps between its marks, so its centre is a mean and needn't be a level. Weight in a distant band can pull a mark far out, and the centre too.", "Densities of states are of both spins, and are converged to about 5%, except beside narrow peaks and in dips. Those at the Fermi level are averaged over about 0.1 eV, so beside a steep edge they take in its tail.", "The rest of the states lies in shells that aren't named, such as most elements' outer s, or in no orbital, as between the atoms. Most metals' empty p shells aren't projected on, so their neighbours' counts and shares take in part of that weight.", "These states are calculated without spin–orbit coupling, which would split Sn 5p.", "The remaining notes are on the crystal's structure and ground state.", "r²SCAN puts the magnetic metals Cr, Fe and Co too low in energy beside many of their compounds, so one that has been made can seem unstable, most of all where that element is among its competing phases. r²SCAN puts grey tin, the reference for Sn, about 0.1 eV per atom too far below white tin, the metal (against the real difference in Mehl et al., arXiv:2010.07168). So a metal's formation energy can be about 0.1 eV too high for each Sn atom, as our fit to measured intermetallics also finds, with a wide scatter. That changes its energy above the hull only where elemental Sn is a competing phase.", "r²SCAN can give a metal moments that are too large, or that the real one lacks, and can choose the wrong order."], "caution": "The crystal's structure or ground state is in some doubt; see the notes after the results.", "structure": {"cell": {"a": 7.164, "b": 5.124, "c": 8.342}, "sites": [["Co", "4c", 0.0877, 0.25, 0.1212], ["Co", "8d", 0.2237, 0.5099, 0.8788], ["Sn", "4c", 0.3944, 0.25, 0.651], ["Sn", "4c", 0.4434, 0.25, 0.0968]], "relaxed_in": "r²SCAN", "starting_structure": "a calculated one from the Materials Project"}, "values": {"filled_shells": {"Co 3d": {"electrons_per_atom": 7.9, "centre_eV": -2.4, "lower_mark_eV": -4.2, "upper_mark_eV": -0.7}, "Sn 5s": {"electrons_per_atom": 1.5, "centre_eV": -8.1, "lower_mark_eV": -10.5, "upper_mark_eV": -3.5}, "Sn 5p": {"electrons_per_atom": 2.9, "centre_eV": -3.85, "lower_mark_eV": -7.5, "upper_mark_eV": -1.1}}, "states_at_the_fermi_level_per_eV_per_atom": 0.63, "mean_states_per_eV_per_atom_in_ranges_from_the_fermi_level": {"−1.5 to 0 eV": 0.91, "−0.3 to 0 eV": 0.83, "0 to 0.3 eV": 0.53, "0 to 1.5 eV": 0.72}, "shares_at_the_fermi_level_percent": {"Co 3d": 80, "Sn 5p": 13, "Sn 5s": 2, "the rest": 4}, "states_at_the_fermi_level_per_eV_per_atom_of_its_element": {"Co 3d": 0.85, "Sn 5s": 0.033, "Sn 5p": 0.21}}, "ground_state": {"method": "r²SCAN", "program": "our DFT code", "energy_above_hull_meV_per_atom": 96, "magnetic_order": "ferromagnetic", "kind_of_order_is_decided_in_this_method": false}, "notes_on_the_results": {"notes": ["Within 1.5 eV of the Fermi level the density of states, per eV and atom and averaged over about 0.1 eV, is highest (1.34) at the lower end of that range. Within 1.5 eV of the Fermi level it is lowest (0.36) at the upper end of that range.", "The remaining notes are on the crystal's structure and ground state.", "The magnetic order is undecided, since the lowest states are too close to rank with confidence."]}, "run_times": {"this_property": ["Our DFT code, r²SCAN single point with density of states (20 atoms, 175 k-points, 936-point k-mesh for the density of states, spin-polarised): 1.8 min on 16 vCPUs (AMD EPYC)."]}}